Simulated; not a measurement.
{"series": "Ions by the loss of NtBu from M(NtBu)H, in the gas", "what_changes": "the central atom, M", "about": "These values are gathered from the members' own records, and the series may have further members that aren't given here. A pair of members is compared in the methods that have both. The methods disagree on it if two put it in opposite orders, each by more than any stated margin, and it's otherwise too close to tell if one is within that margin. Signs are counted likewise. A percentage is null where the mean size is within the margin. Agreement between methods doesn't show that they're right.", "quantities": [{"quantity": "the threshold at 0 K of dissociative attachment, with the electron on what is lost, in eV", "methods_and_checks": ["A threshold is the least energy that an electron has to bring for the parts at rest, with no barrier or resonance calculated, and a negative one means that the step gives out energy. Single points in PySCF, in a triple-zeta basis with diffuse functions (quadruple zeta for CCSD(T)), on ωB97X-D3(BJ) structures, with a shared spin–orbit shift and, unless the value is vertical, zero-point energy. A member may never have been made. Each ion has the lowest form that any start reached. Other isomers weren't searched for, and may lie lower. Thresholds of attachment aren't checked against measurements."], "members": [{"member": "e⁻ + Nb(NtBu)H → NbH + NtBu⁻", "note": "ωB97M-V is 0.38 eV from CCSD(T) for this value, so the main value is unsure.", "ωB97M-V": 4.99, "PBE0-D3(BJ)": 5.03, "r²SCAN-D4": 4.96, "B2GP-PLYP-D3(BJ)": 5.5, "CCSD(T)": 5.37}, {"member": "e⁻ + Ta(NtBu)H → TaH + NtBu⁻", "note": "The methods disagree on the spin of Ta(NtBu)H: the triplet is lower in PBE0-D3(BJ), by up to 0.04 eV. The relaxed Ta(NtBu)H is taken as the singlet in every method. The methods disagree on the spin of TaH: the quintet is lower in PBE0-D3(BJ) and r²SCAN-D4, by up to 0.21 eV. The relaxed TaH is taken as the triplet in every method. Its own record has more doubts.", "ωB97M-V": 5.69, "PBE0-D3(BJ)": 6.03, "r²SCAN-D4": 5.9, "B2GP-PLYP-D3(BJ)": 6.23, "CCSD(T)": 5.96}, {"member": "e⁻ + Mo(NtBu)H → MoH + NtBu⁻", "ωB97M-V": 3.7, "PBE0-D3(BJ)": 3.68, "r²SCAN-D4": 3.65, "B2GP-PLYP-D3(BJ)": 4.08, "CCSD(T)": 4.0}], "agreement": {"margin": 0.05, "all methods": {"on_each_member's_sign": {"agree": 3, "disagree": 0}, "on_each_pair's_order": {"agree": 3, "disagree": 0}}, "PBE0-D3(BJ) against ωB97M-V": {"on_each_member's_sign": {"agree": 3, "disagree": 0}, "on_each_pair's_order": {"agree": 3, "disagree": 0}, "mean_difference": 0.12, "mean_absolute_difference_as_percent_of_the_mean_size": 2.8, "mean_absolute_difference_in_changes_between_members_as_percent_of_their_mean_size": 18.1}, "r²SCAN-D4 against ωB97M-V": {"on_each_member's_sign": {"agree": 3, "disagree": 0}, "on_each_pair's_order": {"agree": 3, "disagree": 0}, "mean_difference": 0.0433, "mean_absolute_difference_as_percent_of_the_mean_size": 2.0, "mean_absolute_difference_in_changes_between_members_as_percent_of_their_mean_size": 13.1}, "B2GP-PLYP-D3(BJ) against ωB97M-V": {"on_each_member's_sign": {"agree": 3, "disagree": 0}, "on_each_pair's_order": {"agree": 3, "disagree": 0}, "mean_difference": 0.477, "mean_absolute_difference_as_percent_of_the_mean_size": 9.9, "mean_absolute_difference_in_changes_between_members_as_percent_of_their_mean_size": 8.0}, "CCSD(T) against ωB97M-V": {"on_each_member's_sign": {"agree": 3, "disagree": 0}, "on_each_pair's_order": {"agree": 3, "disagree": 0}, "mean_difference": 0.317, "mean_absolute_difference_as_percent_of_the_mean_size": 6.6, "mean_absolute_difference_in_changes_between_members_as_percent_of_their_mean_size": 5.5}}}, {"quantity": "the threshold at 0 K of dissociative ionisation, in eV", "methods_and_checks": ["A threshold is the least energy that an electron has to bring for the parts at rest, with no barrier or resonance calculated, and a negative one means that the step gives out energy. Single points in PySCF, in a triple-zeta basis with diffuse functions (quadruple zeta for CCSD(T)), on ωB97X-D3(BJ) structures, with a shared spin–orbit shift and, unless the value is vertical, zero-point energy. A member may never have been made. Each ion has the lowest form that any start reached. Other isomers weren't searched for, and may lie lower. The check that follows covers only the members that are marked as within it. On 16 measured thresholds of dissociative ionisation (of halomethanes, three hydrides and three carbonyls), ωB97M-V is off by a mean of 0.25 eV (2.1%), which passes the limit of 3% that was set beforehand, as do its trends."], "members": [{"member": "e⁻ + Nb(NtBu)H → NbH⁺ + NtBu + 2 e⁻", "note": "ωB97M-V is 0.55 eV from CCSD(T) for this value, so the main value is unsure. CCSD(T) is unsure, since its triples move it by 0.73 eV for this value.", "ωB97M-V": 12.19, "PBE0-D3(BJ)": 12.37, "r²SCAN-D4": 12.51, "B2GP-PLYP-D3(BJ)": 12.72, "CCSD(T)": 12.74}, {"member": "e⁻ + Ta(NtBu)H → TaH⁺ + NtBu + 2 e⁻", "note": "The methods disagree on the spin of Ta(NtBu)H: the triplet is lower in PBE0-D3(BJ), by up to 0.04 eV. The relaxed Ta(NtBu)H is taken as the singlet in every method. CCSD(T) is unsure, since its triples move it by 0.67 eV for this value. Its own record has more doubts.", "ωB97M-V": 13.14, "PBE0-D3(BJ)": 13.17, "r²SCAN-D4": 13.24, "B2GP-PLYP-D3(BJ)": 13.54, "CCSD(T)": 13.44}, {"member": "e⁻ + Mo(NtBu)H → MoH⁺ + NtBu + 2 e⁻", "note": "ωB97M-V is 0.51 eV from CCSD(T) for this value, so the main value is unsure. CCSD(T) is unsure, since its triples move it by 0.70 eV for this value.", "ωB97M-V": 11.46, "PBE0-D3(BJ)": 11.6, "r²SCAN-D4": 11.85, "B2GP-PLYP-D3(BJ)": 11.88, "CCSD(T)": 11.98}], "agreement": {"margin": 0.05, "all methods": {"on_each_member's_sign": {"agree": 3, "disagree": 0}, "on_each_pair's_order": {"agree": 3, "disagree": 0}}, "PBE0-D3(BJ) against ωB97M-V": {"on_each_member's_sign": {"agree": 3, "disagree": 0}, "on_each_pair's_order": {"agree": 3, "disagree": 0}, "mean_difference": 0.117, "mean_absolute_difference_as_percent_of_the_mean_size": 1.0, "mean_absolute_difference_in_changes_between_members_as_percent_of_their_mean_size": 8.9}, "r²SCAN-D4 against ωB97M-V": {"on_each_member's_sign": {"agree": 3, "disagree": 0}, "on_each_pair's_order": {"agree": 3, "disagree": 0}, "mean_difference": 0.27, "mean_absolute_difference_as_percent_of_the_mean_size": 2.2, "mean_absolute_difference_in_changes_between_members_as_percent_of_their_mean_size": 17.3}, "B2GP-PLYP-D3(BJ) against ωB97M-V": {"on_each_member's_sign": {"agree": 3, "disagree": 0}, "on_each_pair's_order": {"agree": 3, "disagree": 0}, "mean_difference": 0.45, "mean_absolute_difference_as_percent_of_the_mean_size": 3.7, "mean_absolute_difference_in_changes_between_members_as_percent_of_their_mean_size": 7.7}, "CCSD(T) against ωB97M-V": {"on_each_member's_sign": {"agree": 3, "disagree": 0}, "on_each_pair's_order": {"agree": 3, "disagree": 0}, "mean_difference": 0.457, "mean_absolute_difference_as_percent_of_the_mean_size": 3.7, "mean_absolute_difference_in_changes_between_members_as_percent_of_their_mean_size": 14.9}}}, {"quantity": "the threshold at 0 K of dissociative attachment, with the electron on what remains, in eV", "methods_and_checks": ["A threshold is the least energy that an electron has to bring for the parts at rest, with no barrier or resonance calculated, and a negative one means that the step gives out energy. Single points in PySCF, in a triple-zeta basis with diffuse functions (quadruple zeta for CCSD(T)), on ωB97X-D3(BJ) structures, with a shared spin–orbit shift and, unless the value is vertical, zero-point energy. A member may never have been made. Each ion has the lowest form that any start reached. Other isomers weren't searched for, and may lie lower. Thresholds of attachment aren't checked against measurements."], "members": [{"member": "e⁻ + Nb(NtBu)H → NbH⁻ + NtBu", "note": "The methods disagree on the spin of NbH⁻: the sextet is lower in PBE0-D3(BJ) and r²SCAN-D4, by up to 0.25 eV. The relaxed NbH⁻ is taken as the quartet in every method. In the reference determinant of B2GP-PLYP-D3(BJ), NbH⁻ is a mixture of spins (⟨S²⟩ is 4.09, against 3.75 for a pure quartet), which makes B2GP-PLYP-D3(BJ) less sure.", "ωB97M-V": 4.55, "PBE0-D3(BJ)": 4.7, "r²SCAN-D4": 4.72, "B2GP-PLYP-D3(BJ)": 5.13, "CCSD(T)": 4.86}, {"member": "e⁻ + Ta(NtBu)H → TaH⁻ + NtBu", "note": "The methods disagree on the spin of Ta(NtBu)H: the triplet is lower in PBE0-D3(BJ), by up to 0.04 eV. The relaxed Ta(NtBu)H is taken as the singlet in every method. In ωB97M-V, Ta(NtBu)H is a mixture of spins (⟨S²⟩ is 0.61, against 0.00 for a pure singlet), and no energy is corrected for that. Its own record has more doubts.", "ωB97M-V": 5.18, "PBE0-D3(BJ)": 5.26, "r²SCAN-D4": 5.33, "B2GP-PLYP-D3(BJ)": 5.73, "CCSD(T)": 5.4}, {"member": "e⁻ + Mo(NtBu)H → MoH⁻ + NtBu", "note": "The methods disagree on the spin of MoH⁻: the septet is lower in PBE0-D3(BJ) and r²SCAN-D4, by up to 0.05 eV. The relaxed MoH⁻ is taken as the quintet in every method. In the reference determinant of CCSD(T), MoH⁻ is a mixture of spins (⟨S²⟩ is 6.57, against 6.00 for a pure quintet), which makes CCSD(T) and B2GP-PLYP-D3(BJ) less sure.", "ωB97M-V": 3.45, "PBE0-D3(BJ)": 3.53, "r²SCAN-D4": 3.58, "B2GP-PLYP-D3(BJ)": 3.91, "CCSD(T)": 3.76}], "agreement": {"margin": 0.05, "all methods": {"on_each_member's_sign": {"agree": 3, "disagree": 0}, "on_each_pair's_order": {"agree": 3, "disagree": 0}}, "PBE0-D3(BJ) against ωB97M-V": {"on_each_member's_sign": {"agree": 3, "disagree": 0}, "on_each_pair's_order": {"agree": 3, "disagree": 0}, "mean_difference": 0.103, "mean_absolute_difference_as_percent_of_the_mean_size": 2.4, "mean_absolute_difference_in_changes_between_members_as_percent_of_their_mean_size": 4.0}, "r²SCAN-D4 against ωB97M-V": {"on_each_member's_sign": {"agree": 3, "disagree": 0}, "on_each_pair's_order": {"agree": 3, "disagree": 0}, "mean_difference": 0.15, "mean_absolute_difference_as_percent_of_the_mean_size": 3.4, "mean_absolute_difference_in_changes_between_members_as_percent_of_their_mean_size": 2.3}, "B2GP-PLYP-D3(BJ) against ωB97M-V": {"on_each_member's_sign": {"agree": 3, "disagree": 0}, "on_each_pair's_order": {"agree": 3, "disagree": 0}, "mean_difference": 0.53, "mean_absolute_difference_as_percent_of_the_mean_size": 12.1, "mean_absolute_difference_in_changes_between_members_as_percent_of_their_mean_size": 6.9}, "CCSD(T) against ωB97M-V": {"on_each_member's_sign": {"agree": 3, "disagree": 0}, "on_each_pair's_order": {"agree": 3, "disagree": 0}, "mean_difference": 0.28, "mean_absolute_difference_as_percent_of_the_mean_size": 6.4, "mean_absolute_difference_in_changes_between_members_as_percent_of_their_mean_size": 5.2}}}]}